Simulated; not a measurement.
{"formula": "Co3ZnIn2", "space_group": "P4/mmm", "property": "optical response and colour of a metal", "method": {"name": "r²SCAN", "program": "dft", "known_error": "In our tests on 21 metals, its reflectance near 633 nm missed the measured one by 4 percentage points in the median, but by 19 to 28 in copper, TiN and AuAl₂, and in an earlier test by 38 in VN."}, "notes": ["The spectrum is that of independent particles, without local fields or spin–orbit coupling. The free electrons' damping isn't calculated, but taken as 0.1 eV. The transitions between bands are smeared by 0.1 eV, and their lifetimes, which would smooth peaks and dips, are left out.", "A reflectance is a flat surface's at normal incidence, and the colour is that of its mirror reflection in daylight. They and ε are means over polarisations. The film is free-standing and has that mean ε, and the sunlight is AM1.5G. The sphere is far smaller than the wavelength, and a value for a range is a mean over photon energy.", "These are the figures of the magnetic order that is given, and can change much with that order. The plasma energy and colour can be far off if the moments are false. Its magnetic order, with its orbitals, has less symmetry than the structure, and so adds to any difference between polarisations. Domains, or warmth, would average that part out.", "The lowest plasmon is taken as the first energy at which ε₁ rises through zero with an ε₂ under 2, or under 5 if that zero is sharp. The strongest peak of energy loss can lie far higher. Over 8 eV ε₁ often grazes zero, so the plasmon can be many eV wide, and another zero could have counted. Its energy hasn't been tested against measurement.", "The remaining notes are on the crystal's structure and ground state.", "r²SCAN puts the magnetic metals Cr, Fe and Co too low in energy beside many of their compounds, so one that has been made can seem unstable, most of all where that element is among its competing phases.", "r²SCAN can give a metal moments that are too large, or that the real one lacks, and can choose the wrong order."], "caution": "The crystal's structure or ground state is in some doubt; see the notes after the results.", "values": {"unscreened_plasma_energy_of_free_electrons_eV": 3.1, "polarisation_of_plasmon_and_onset": "across c", "lowest_plasmon_eV": 13.04, "interband_onset_eV": null, "reflectance_percent": {"450 nm": 46, "550 nm": 51, "633 nm": 51, "650 nm": 51}, "permittivity_at_633_nm": {"ε1": 3.4, "ε2": 19}, "interband_ε2": {"0.5 eV": 50, "0.75 eV": 21, "1 eV": 22, "1.25 eV": 29, "1.5 eV": 27, "2 eV": 19, "3 eV": 13, "5 eV": 12}, "colour_CIELAB": {"L*": 76, "a*": -1, "b*": 4, "C*": 4}, "sunlight_absorbed_by_an_opaque_piece_percent": 47, "daylight_through_a_10_nm_film_percent": 24, "width_of_hyperbolic_range_eV": null, "absorption_of_a_small_sphere_in_water_um2_per_um3": {"400 to 700 nm": 15, "700 to 1350 nm": 5.0}, "mean_interband_ε2_from_800_to_2500_nm": 26}, "structure": {"cell": {"a": 3.087, "c": 8.976}, "sites": [["Co", "1a", 0, 0, 0], ["Co", "2g", 0, 0, 0.3512], ["Zn", "1d", 0.5, 0.5, 0.5], ["In", "2h", 0.5, 0.5, 0.1753]], "relaxed_in": "r²SCAN", "starting_structure": "a guess, made by putting other elements into a known structure and scaling its cell"}, "ground_state": {"method": "r²SCAN", "program": "dft", "energy_above_hull_meV_per_atom": 190, "magnetic_order": "antiferromagnetic"}, "notes_on_the_results": {"notes": ["The free electrons' plasma energy is 3.10 eV (3.3 across c and 2.7 along c). The plasmon is given for light polarised across c, where the crystal conducts best. That polarisation's ε₁ first rises through zero at 0.86 eV, but with an ε₂ of 20 that is too damped to count as a plasmon. The lowest zero that is sharp, or has little loss, is the plasmon at 13.04 eV.", "Up to 8 eV, the mean ε₂ of the transitions between bands has local peaks of 30 at 1.3 eV and 13 at 4.7 eV. For light polarised across c, the ε₂ of the transitions between bands is already over 1 at 0.3 eV, the lowest energy that is looked at, so no onset is given. A clear window, in which it stays under 1 just above the plasmon, is looked for only where the plasmon lies under 5 eV.", "The absorption of a small sphere of it in water has no strong, clear peak between 0.5 and 5 eV, but rises to 45 μm² per μm³ by 5 eV. The sphere's plasmon needs ε₁ near −3.5 and a small ε₂.", "From 2.18 eV to 3.34 eV, ε₁ is negative for one polarisation and positive for another, and that is the widest of several such stretches. But to count as hyperbolic it has to be larger in size than ε₂ in both, and no such range is 0.05 eV wide. Within that stretch it comes nearest at 2.77 eV, where ε is −0.47 + 14i across c and 3.1 + 12i along c.", "The order of its spins splits polarisations that the structure makes alike, so its contrast between polarisations and any hyperbolic range may owe something to that order, and aren't given as values.", "The remaining notes are on the crystal's structure and ground state.", "In its magnetic order, a distortion strains the crystal by up to 1.9%, which is averaged out in the structure that is given."]}, "run_times": {"this_property": ["r²SCAN single point with independent-particle optics (12 atoms, 528 k-points, 264-point k-mesh for the optics, 173 bands, k·p interpolation between the k-points, spin-polarised): 89 s on 16 vCPUs (AMD EPYC)."]}}